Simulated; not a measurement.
{"formula": "CaIrSb2", "space_group": "P4/nmm", "property": "optical response and colour of a metal", "method": {"name": "r²SCAN", "program": "dft", "known_error": "In our tests on 21 metals, its reflectance near 633 nm missed the measured one by 4 percentage points in the median, but by 19 to 28 in copper, TiN and AuAl₂, and in an earlier test by 38 in VN."}, "notes": ["The spectrum is that of independent particles, without local fields or spin–orbit coupling. The free electrons' damping isn't calculated, but taken as 0.1 eV. The transitions between bands are smeared by 0.1 eV, and their lifetimes, which would smooth peaks and dips, are left out.", "A reflectance is a flat surface's at normal incidence, and the colour is that of its mirror reflection in daylight. They and ε are means over polarisations. The film is free-standing and has that mean ε, and the sunlight is AM1.5G. The sphere is far smaller than the wavelength, and a value for a range is a mean over photon energy. The dip is the lowest clear local minimum from 390 to 750 nm, and its place is only rough.", "The lowest plasmon is taken as the first energy at which ε₁ rises through zero with an ε₂ under 2, or under 5 if that zero is sharp. The strongest peak of energy loss can lie far higher. Over 8 eV ε₁ often grazes zero, so the plasmon can be many eV wide, and another zero could have counted. Its energy hasn't been tested against measurement."], "structure": {"origin_choice": 2, "cell": {"a": 4.315, "c": 10.175}, "sites": [["Ca", "2c", 0.25, 0.25, 0.2543], ["Ir", "2a", 0.75, 0.25, 0], ["Sb", "2b", 0.75, 0.25, 0.5], ["Sb", "2c", 0.25, 0.25, 0.8497]], "relaxed_in": "r²SCAN", "starting_structure": "a calculated one from the Alexandria database"}, "values": {"unscreened_plasma_energy_of_free_electrons_eV": 4.74, "least_unscreened_plasma_energy_over_polarisations_eV": 2.32, "polarisation_of_plasmon_and_onset": "across c", "lowest_plasmon_eV": 16.01, "interband_onset_eV": null, "reflectance_percent": {"450 nm": 43, "550 nm": 55, "633 nm": 52, "650 nm": 55}, "permittivity_at_633_nm": {"ε1": -3.7, "ε2": 13}, "dip_in_reflectance": {"wavelength_nm": 400, "reflectance_percent": 39}, "interband_ε2": {"0.5 eV": 61, "0.75 eV": 37, "1 eV": 31, "1.25 eV": 22, "1.5 eV": 17, "2 eV": 13, "3 eV": 7.9, "5 eV": 7.4}, "plasmonic_quality_−ε1/ε2_at_633_nm": 0.29, "colour_CIELAB": {"L*": 78, "a*": -7, "b*": 8, "C*": 11}, "sunlight_absorbed_by_an_opaque_piece_percent": 39, "daylight_through_a_10_nm_film_percent": 30, "width_of_hyperbolic_range_eV": 0.07, "absorption_of_a_small_sphere_in_water_um2_per_um3": {"400 to 700 nm": 22, "700 to 1350 nm": 5.5}, "mean_interband_ε2_from_800_to_2500_nm": 32}, "ground_state": {"method": "r²SCAN", "program": "dft", "energy_above_hull_meV_per_atom": 112, "magnetic_order": "none"}, "notes_on_the_results": {"notes": ["The free electrons' plasma energy is 4.74 eV (5.6 across c and 2.3 along c). The plasmon is given for light polarised across c, where the crystal conducts best. That polarisation's ε₁ first rises through zero at 5.26 eV, but with an ε₂ of 5.7 that is too damped to count as a plasmon. The lowest zero that is sharp, or has little loss, is the plasmon at 16.01 eV.", "Up to 8 eV, the mean ε₂ of the transitions between bands has a local peak of 8.7 at 5.4 eV. For light polarised across c, the ε₂ of the transitions between bands is already over 1 at 0.3 eV, the lowest energy that is looked at, so no onset is given. A clear window, in which it stays under 1 just above the plasmon, is looked for only where the plasmon lies under 5 eV.", "At 633 nm, by axis, ε is −5.0 + 14i across c and −1.1 + 9.6i along c. Depending on the polarisation, it reflects 56% across c and 44% along c, a contrast of 12 points.", "Between 0.5 and 5 eV, a small sphere of it in water absorbs with its most prominent peak at 2.72 eV, where its cross-section for each volume is 32 μm² per μm³ and ε is −4.3 + 8.0i for the polarisation that absorbs most. By 5 eV that cross-section has risen further, to 61. The sphere's plasmon needs ε₁ near −3.5 and a small ε₂.", "From 0.70 eV to 0.77 eV the crystal is hyperbolic: ε₁ is negative for one polarisation and positive for another, and in both larger in size than ε₂. The loss matters least at 0.72 eV, where ε is −74 + 57i across c and 20 + 19i along c. Its lower end is set by the positive ε₁, and just beyond it ε is 17 + 18i along c. Its upper end is set by the positive ε₁, and just beyond it ε is 24 + 24i along c."]}, "run_times": {"this_property": ["r²SCAN single point with independent-particle optics (8 atoms, 294 k-points, 147-point k-mesh for the optics, 132 bands, k·p interpolation between the k-points): 1.8 min on 4 vCPUs (Intel Xeon)."]}}